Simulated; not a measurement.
{"reaction": "Zr(OH)2 → Zr(OH) + OH", "what": "Loss of OH from dihydroxozirconium as a radical, in the gas", "ligands": {"OH": "hydroxo"}, "about": "Each species is calculated as one uncharged molecule in vacuum, in its lowest form found, whatever its form in a real solid, liquid or vapour. Molecules are chosen to fill series, and some have never been made.", "series": ["Loss of OH from M(OH)2 as a radical, in the gas", "Loss of X from ZrX2 as a radical, in the gas", "Loss of OH from Zr(OH)ₙ as a radical, in the gas"], "method": {"program": "The DFT code, in Gaussian basis sets, with all electrons and scalar relativity (X2C).", "structures": "Shapes, conformers and spins were searched with the learned potential OrbMol-v2. The lowest few of each spin were then relaxed in PBE0-D3(BJ), which also gave the harmonic vibrations. That used x2c-TZVPPall on C and H, and the energies' basis on other atoms.", "energies": "Single points on those structures, each with a search for lower electronic states, in x2c-TZVPPall (quadruple zeta from K on) with added diffuse functions, and with no counterpoise correction. Open shells are unrestricted, and so is a singlet where that lowers it. Each species has the spin that is lowest in ωB97M-V, which is the main method. ωB97M(2) is a double hybrid. Its second-order term can fail badly for a partly filled d shell, above all in the first row.", "CCSD(T)": "On restricted Hartree–Fock orbitals, in x2c-TZVPPall, plus MP2's change on going to x2c-QZVPPall with added diffuse functions. Hf to Hg instead have cc-pwCVTZ-PP and cc-pwCVQZ-PP, with core potentials. The valence is correlated, with any shells just under it, and the rest is frozen. It isn't extrapolated to a complete basis.", "thermal_terms": "An ideal gas at 1 bar, of rigid rotors with PBE0-D3(BJ)'s unscaled harmonic vibrations. The entropy of modes under about 100 cm⁻¹ is damped by Grimme's formula. Only one conformer counts, so entropies and free energies of floppy molecules are rough. All the methods share these terms, and the spin–orbit shift.", "charges_and_bond_orders": "Intrinsic charges and spin populations come from the DFT code's own form of intrinsic atomic orbitals, and bond orders are Wiberg–Mayer indices in similar orbitals.", "spin_orbit_coupling": "Its shift is that of self-consistent two-component PBE0, in a triple-zeta basis with spin–orbit core potentials on heavy atoms. A light degenerate radical has its first-order lowering instead, and a free F, Cl or Br atom has its hydride's shift plus that lowering (an atom's from the DFT code's built-in PBE atom)."}, "check_against_measurements": "This reaction counts as unchecked, as the check had too few cases like it. On 30 measured transition metals' bond enthalpies (nearly all to F, Cl or methyl, and none of them to Zr or Hf), ωB97M-V is off by a mean of 18 kJ/mol (4.8%), and passes the marks that were set beforehand.", "check_of_the_search": "Of 139 random reactions that were searched again, with 2.5 times the effort and other random starts, 0 of 263 species and 2 of 32 saddles came out over 4 kJ/mol lower. The largest fall in a barrier was 41 kJ/mol (13%). The reaction enthalpies moved by a mean of 0.1 kJ/mol (0.04%). That leaves out 1 whose repeat hadn't ended.", "doubts": ["Some of these results are doubtful; see the notes after them."], "products_less_reactants": {"enthalpy_at_298_K_kJ_per_mol": {"ωB97M-V": 529.1, "PBE0-D3(BJ)": 531.2, "r²SCAN-D4": 536.2, "ωB97M(2)": 533.4, "CCSD(T)": 526.3}, "agreement": "The 5 values agree on its sign. They span 10 kJ/mol, or 2% of ωB97M-V's.", "its_parts_kJ_per_mol": {"ωB97M-V electronic energy": 535.2, "spin–orbit shift": 0.8, "PBE0-D3(BJ) zero-point energy": -11.9, "heating to 298 K": 5.1}, "PBE0-D3(BJ)_entropy_at_298_K_J_per_mol_K": 139, "ωB97M-V_Gibbs_energy_at_1_bar_kJ_per_mol": {"298 K": 488, "500 K": 459, "700 K": 430}, "D3(BJ)_dispersion's_part_of_PBE0's_value_kJ_per_mol": 2.4}, "the_broken_bond_in_PBE0-D3(BJ)": {"ligand": "OH", "distances_Å": {"Zr–O": 1.912}, "bond_order": 1.08, "relaxed_force_constant_N_per_m": 353, "ligand's_intrinsic_charge_e": -0.38, "ligand's_Bader_charge_e": -0.7, "electronic_energy_to_part_the_unrelaxed_fragments_kJ_per_mol": 541, "their_relaxation_afterwards_kJ_per_mol": {"the rest": -4, "the ligand": -1}}, "ceilings_on_the_rate": {"method": "A rough ceiling, as no path was searched: the equilibrium constant, times the rate at which the two products would rejoin if every collision of hard spheres 5 Å across did so, and at most kT/h. A barrier to rejoining, a change of spin or the need to line up makes the real rate lower, perhaps by powers of ten. It's the forward rate alone, in the high-pressure limit, so a small molecule at a reactor's pressure can be far slower, and a surface far faster. The rates aren't checked against measurements, and an error of 10 kJ/mol changes one 8-fold at 300 °C. The methods share their entropies, whose error can be tenfold too, and isn't in the spread.", "200 °C": {"log10_of_the_rate_per_s": {"ωB97M-V": -41.1, "PBE0-D3(BJ)": -41.3, "r²SCAN-D4": -41.9, "ωB97M(2)": -41.5, "CCSD(T)": -40.8}, "spread_across_methods_in_powers_of_ten": 1.1, "in_ωB97M-V": {"set_by": "the products' parting", "ΔH_kJ_per_mol": 530, "log10_of_the_prefactor_of_exp(−ΔH/RT)_per_s": 17.4}}, "300 °C": {"log10_of_the_rate_per_s": {"ωB97M-V": -30.9, "PBE0-D3(BJ)": -31.1, "r²SCAN-D4": -31.5, "ωB97M(2)": -31.3, "CCSD(T)": -30.6}, "spread_across_methods_in_powers_of_ten": 0.9, "in_ωB97M-V": {"set_by": "the products' parting", "ΔH_kJ_per_mol": 530, "log10_of_the_prefactor_of_exp(−ΔH/RT)_per_s": 17.4}}, "400 °C": {"log10_of_the_rate_per_s": {"ωB97M-V": -23.7, "PBE0-D3(BJ)": -23.9, "r²SCAN-D4": -24.3, "ωB97M(2)": -24.1, "CCSD(T)": -23.5}, "spread_across_methods_in_powers_of_ten": 0.8, "in_ωB97M-V": {"set_by": "the products' parting", "ΔH_kJ_per_mol": 529, "log10_of_the_prefactor_of_exp(−ΔH/RT)_per_s": 17.3}}}, "species": [{"species": "Zr(OH)2", "name": "dihydroxozirconium", "formula": "H2O2Zr", "spin": "singlet", "⟨S²⟩_in_ωB97M-V": 0.599, "spins_tried": ["singlet", "triplet"], "electronic_energies_of_other_low_spins_over_this_one_kJ_per_mol": {"triplet": {"ωB97M-V": 5.2, "PBE0-D3(BJ)": -7.1, "r²SCAN-D4": -7.6, "ωB97M(2)": -4.1}}, "starts_relaxed": {"by the learned potential": 66, "by DFT, until clearly higher": 10}, "in_PBE0-D3(BJ)": {"bonds_to_the_centre": [{"ligand": "OH", "count": 2, "distances_Å": {"Zr–O": 1.912}, "bond_order": 1.08, "relaxed_force_constant_N_per_m": 353, "ligand's_intrinsic_charge_e": -0.38}], "angles_degrees": {"O–Zr–O": [135]}, "centre's_charge_e": {"intrinsic": 0.76, "Bader": 1.39}, "centre's_intrinsic_spin_population": 0.0, "dipole_moment_D": 1.82, "highest_filled_level_eV": -4.6, "orbital_gap_eV": 3.09, "zero_point_energy_kJ_per_mol": 65.7, "entropy_at_298_K_J_per_mol_K": 297, "strongest_harmonic_infrared_bands_[cm⁻¹,km/mol]": [[340, 117], [405, 147], [684, 58], [696, 162], [3994, 451]], "atoms_Å": "Zr 0.000 0.000 0.000; O 0.757 -1.749 -0.151; H 1.443 -2.407 -0.095; O 0.662 1.710 0.540; H 1.313 2.333 0.850"}}, {"species": "Zr(OH)", "name": "hydroxozirconium", "formula": "HOZr", "spin": "doublet", "⟨S²⟩_in_ωB97M-V": 0.769, "spins_tried": ["doublet", "quartet"], "electronic_energies_of_other_low_spins_over_this_one_kJ_per_mol": {"quartet": {"ωB97M-V": 31.4, "PBE0-D3(BJ)": 3.0, "r²SCAN-D4": 1.7, "ωB97M(2)": 30.7}}, "starts_relaxed": {"by the learned potential": 18, "by DFT, until clearly higher": 6}, "in_PBE0-D3(BJ)": {"bonds_to_the_centre": [{"ligand": "OH", "count": 1, "distances_Å": {"Zr–O": 1.857}, "bond_order": 1.32, "relaxed_force_constant_N_per_m": 471, "ligand's_intrinsic_charge_e": -0.27}], "centre's_charge_e": {"intrinsic": 0.27, "Bader": 0.65}, "centre's_intrinsic_spin_population": 1.03, "dipole_moment_D": 0.78, "highest_filled_level_eV": -4.34, "orbital_gap_eV": 2.61, "zero_point_energy_kJ_per_mol": 31.2, "entropy_at_298_K_J_per_mol_K": 253, "strongest_harmonic_infrared_bands_[cm⁻¹,km/mol]": [[235, 58], [246, 89], [746, 103], [3993, 427]], "atoms_Å": "Zr 0.000 0.000 0.000; O -0.087 -0.956 1.590; H -0.131 -1.447 2.405"}}, {"species": "OH", "name": "hydroxyl radical", "formula": "HO", "smiles": "[OH]", "spin": "doublet", "⟨S²⟩_in_ωB97M-V": 0.753}], "notes_on_the_results": {"doubts": ["In ωB97M-V, Zr(OH)2 is a mixture of spins (⟨S²⟩ is 0.60, against 0.00 for a pure singlet), and its energy isn't corrected for that.", "The methods disagree on the spin of Zr(OH)2: the triplet is lower in PBE0-D3(BJ) and r²SCAN-D4 and ωB97M(2). Every value is for the singlet."]}, "run_times": ["search over shapes, conformers and spins, with the learned potential OrbMol-v2, 3 runs (2 to 5 atoms): 14 to 49 s each on 4 vCPUs (AMD EPYC, Intel Xeon).", "PBE0-D3(BJ) relaxations and vibrations, in the DFT code, 3 runs (2 to 5 atoms): 5 to 1,109 s each on 4 vCPUs (AMD EPYC).", "single points in four functionals, with PBE0's charges and bond orders, in the DFT code, 5 runs (2 to 5 atoms): 8 to 289 s each on 4 vCPUs (AMD EPYC).", "PBE0 single points without and with spin–orbit coupling, in the DFT code, 3 runs (2 to 5 atoms): 4 to 126 s each on 4 vCPUs (AMD EPYC).", "CCSD(T) in a triple-zeta basis, and MP2 in a quadruple-zeta one, in the DFT code (5 atoms): 36 s on 8 vCPUs (AMD EPYC).", "CCSD(T) in a triple-zeta basis, and MP2 in a quadruple-zeta one, in the DFT code, 2 runs (2 to 3 atoms): 3 to 100 s each on 4 vCPUs (AMD EPYC).", "PBE0-D3(BJ) single points of the two unrelaxed fragments, in the DFT code (3 atoms): 19 s on 4 vCPUs (AMD EPYC)."]}